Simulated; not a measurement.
{"formula": "TiVIr2", "space_group": "Cmcm", "property": "altermagnetism and spin splitting", "method": {"name": "r²SCAN", "program": "dft", "known_error": "Its classing of a given order agreed with a second analysis for all 137 antiferromagnets in our tests, so it is as sure as the calculated order and structure."}, "notes": ["In the calculated order, spins are opposed in half of the V–V pairs at 2.54 Å. The real crystal's pattern can be another.", "The values leave out spin–orbit coupling.", "The remaining notes are on the crystal's structure and ground state.", "A non-collinear magnetic order, of which none was calculated, may be lower.", "r²SCAN can give a metal moments that are too large, or that the real one lacks, and can choose the wrong order."], "caution": "The crystal's structure or ground state is in some doubt; see the notes after the results.", "values": {"is_altermagnet": false, "largest_spin_moment_within_a_sphere_μB": 0.9}, "structure": {"cell": {"a": 6.966, "b": 7.953, "c": 4.136}, "sites": [["Ti", "4c", 0, 0.1527, 0.25], ["V", "4c", 0, 0.5933, 0.25], ["Ir", "8g", 0.2254, 0.8763, 0.25]], "relaxed_in": "r²SCAN", "starting_structure": "a calculated one, made by putting other elements into a structure from the Materials Project or the Crystallography Open Database and relaxing it with the learned potential PET-OMat"}, "ground_state": {"method": "r²SCAN", "program": "dft", "energy_above_hull_meV_per_atom": 0, "magnetic_order": "antiferromagnetic"}, "notes_on_the_results": {"notes": ["It isn't an altermagnet, since a translation takes one spin's atoms to the other's, which makes the two spins' bands the same at every k-point. None of the orders that were searched is one.", "The remaining notes are on the crystal's structure and ground state.", "In its magnetic order, a distortion strains the crystal by up to 0.5% and shifts atoms by up to 0.02 Å, which is averaged out in the structure that is given."]}}